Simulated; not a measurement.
{"formula": "KTlIrF6", "space_group": "P-31c", "property": "relaxed structure and formation energy", "method": {"name": "r²SCAN", "program": "Our DFT code, and our DFT code for spin–orbit coupling, in r²SCAN's locally collinear form", "known_error": "On oxides and halides in our tests, it missed measured formation enthalpies by 0.07 eV per atom and volumes by 1% on average. Its competing phases and elements may have used any of our builds. Put on one zero, their energies agreed within 0.13 meV per atom in nine of ten, but about one magnetic run in fifty ended in another state."}, "notes": ["DFT took every step of the relaxation. No distortion of lower symmetry was looked for, except any that an order of spins or orbitals brings, so the crystal may be unstable against one.", "The values with spin–orbit coupling rest on a further run, with no atom moved and the spins started along c. All the others leave it out. In our tests on six compounds, our DFT code and VASP differed by 0.01 eV per atom on average in the coupling's effect on the formation energy.", "The hull is built from a list of measured and predicted phases of these elements, in the same method. Most of those were relaxed by a learned potential and then loosely by DFT, which in a few left the potential's cell as it was.", "In our tests the cohesive energies of 22 transition metals missed by 0.4 eV per atom on average, and a compound carries its elements' errors in proportion.", "Without spin–orbit coupling, which lowers free atoms of Tl, Pb, Bi and Po, the cohesive energy is too high.", "The formation energy is relative to bcc K, hcp Tl, fcc Ir and F₂ molecules.", "Our list of phases has no other structure of this formula, so none was compared.", "The magnetic orders were compared without spin–orbit coupling, which is strong on Ir, and can change which is lowest.", "r²SCAN can choose the wrong magnetic order, or give one to a crystal that really has none."], "caution": "Some of these results are doubtful; see the notes after them.", "structure": {"cell": {"a": 6.486, "c": 9.062}, "sites": [["K", "2c", "1/3", "2/3", 0.25], ["Tl", "2b", 0, 0, 0], ["Ir", "2d", "2/3", "1/3", 0.25], ["F", "12i", 0.0819, 0.4162, 0.6319]], "relaxed_in": "r²SCAN", "before_relaxation": {"source": "a calculated one from the Alexandria database", "space_group": "P-31c", "cell": {"a": 6.573, "c": 9.144}, "sites": [["K", "2c", "1/3", "2/3", 0.25], ["Tl", "2b", 0, 0, 0], ["Ir", "2d", "2/3", "1/3", 0.25], ["F", "12i", 0.082, 0.4162, 0.6314]]}}, "values": {"formation_energy_eV_per_atom": -2.118, "energy_above_hull_meV_per_atom": 44, "cohesive_energy_eV_per_atom": 3.82, "band_gap_eV": 0.53, "gap_is_direct": false, "least_direct_gap_eV": 0.57, "density_g_per_cm3": 5.53, "volume_Å3_per_atom": 18.34, "magnetic_order": "antiferromagnetic", "kind_of_order_is_decided_in_this_method": false, "net_moment_μB_per_formula_unit": 0.0, "formation_energy_with_spin_orbit_eV_per_atom": -2.132, "band_gap_with_spin_orbit_eV": 0.71, "dimensions_of_bonding": 3, "is_polar": false, "nearest_neighbours_Å": {"Ir–F": 1.95, "K–F": 2.69, "Tl–F": 2.75}, "neighbours": {"K": "6 F at 2.69 Å", "Tl": "6 F at 2.75 Å [TlF₆ octahedron, angles 77 to 103°]", "Ir": "6 F at 1.95 Å [IrF₆ octahedron]", "F": "1 Ir at 1.95 Å, 1 K at 2.69 Å and 1 Tl at 2.75 Å"}, "shortest_distances_of_other_pairs_Å": {"K–Ir": 3.74}, "lowest_mixture_of_other_formulas": [{"formula": "K2IrF6", "space_group": "P-3m1", "share_of_atoms": 0.5, "formation_energy_eV_per_atom": -2.426, "structure_is_from": "the Materials Project"}, {"formula": "Tl2IrF6", "space_group": "P-3m1", "share_of_atoms": 0.5, "formation_energy_eV_per_atom": -1.897, "structure_is_from": "OQMD"}], "energy_above_that_mixture_meV_per_atom": 44}, "notes_on_the_results": {"notes": ["Through its 6 F, Tl shares corners with 6 Ir. Through its 6 F, Ir shares corners with 6 Tl. That count leaves out K.", "The magnetic order is undecided, since the lowest states are too close to rank with confidence.", "The gap depends on the order: in r²SCAN and on the same k-points, another state, with a net moment of 1.0 μB per formula unit, has a gap that is 0.09 eV narrower.", "A distortion to a lower symmetry strains the crystal by up to 0.7% and shifts atoms by up to 0.07 Å, which is averaged out in the structure that is given. Before that averaging, Ir has 6 F (4 at 1.93 and 2 at 1.99 Å).", "The band gap is indirect, from a point near k = (0.61, −0.3, 0.28) to Γ. The least direct gap lies at a point near k = (0.54, −0.24, 0.22). Here k is in the reciprocal axes of the conventional cell.", "Spin–orbit coupling changes the gap by at most a third, and on average narrows the direct gaps by under a third of the least one, so the bands are taken not to be inverted by it.", "Without a U, the gap in r²SCAN of a compound with moments on an open d shell can be several times too narrow.", "Spin–orbit coupling takes its largest spin moment from 0.52 to 0.03 μB.", "The two runs' gaps are 0.71 eV with the coupling and 0.56 eV without it. The gap with the coupling is given as it stands, so its difference from the ground state's own gap includes the change of PAW data. The spins' common axis was held where it started, and another may be lower in energy.", "With spin–orbit coupling, Ir's spin density can point many ways within each atom, and r²SCAN has no unique form for that. The run with it takes the locally collinear form, which follows the spin's direction at each point. The gap and Ir's spin can depend strongly on that choice, and on the code. The projected form, which is our DFT code's default and takes only the spin along one axis, tends to give narrower gaps, and the multicollinear form wider ones. None is known to be the most accurate. We haven't tested this form's energies or densities of states against another code."]}, "run_times": {"relaxation_and_ground_state": ["The learned potential PET-MAD, first guess at the structure, which DFT may not use (18 atoms): 17 s on 4 vCPUs (Intel Xeon).", "Our DFT code, r²SCAN single point, 4 runs (18 atoms): from 11 s (48 k-points, light settings) to 25 s (48 k-points, spin-polarised) on 4 vCPUs (Intel Xeon), summing to 71 s.", "Our DFT code, r²SCAN single point, 17 runs (spin-polarised): from 6 s (18 atoms, 48 k-points, light settings) to 45 s (36 atoms, 48 k-points, light settings) on 16 vCPUs, summing to 6.4 min.", "Our DFT code, r²SCAN relaxation, 6 runs (spin-polarised): from 11 s (18 atoms, 75 k-points, 8 steps) to 4.7 min (36 atoms, 36 k-points, 20 steps) on 16 vCPUs, summing to 8.3 min.", "Our DFT code, r²SCAN single point, 3 runs (spin-polarised): from 10 s to 98 s (both of those: 36 atoms, 50 k-points, light settings) on 16 vCPUs, summing to 2.0 min.", "Our DFT code, r²SCAN single point, 12 runs (18 atoms, spin-polarised): from 20 s (48 k-points, light settings) to 97 s (81 k-points, light settings) on 4 vCPUs (Intel Xeon), summing to 8.8 min.", "Our DFT code, r²SCAN relaxation, 5 runs (18 atoms, spin-polarised): from 31 s (294 k-points, 2 steps) to 4.0 min (150 k-points, 14 steps) on 16 vCPUs, summing to 7.3 min.", "Our DFT code, r²SCAN single point with band energies, 2 runs (18 atoms, 120 k-points, spin-polarised): 60 s (bands at 203 k-points) and 2.8 min (bands at 78 k-points) on 16 vCPUs.", "Our DFT code, r²SCAN single point with band energies (18 atoms, 48 k-points, bands at 14 k-points, spin-polarised): 40 s on 16 vCPUs (Intel Xeon).", "Our DFT code, r²SCAN+SOC single point with band energies (18 atoms, 48 k-points, bands at 14 k-points, with a search for the band edges over many further k-points): 2.0 min on 16 vCPUs (Intel Xeon).", "Together these used 8.8 vCPU-hours."]}}